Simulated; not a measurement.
{"formula": "C14H13CuN5O2", "space_group": "P-1", "property": "Bader charges", "method": {"name": "r²SCAN+rVV10, with Bader's analysis of the density", "program": "our DFT code", "known_error": "In our tests on over 100 crystals, our DFT code's and VASP's mean charges of an element differed by 0.01 e in the median, and by about 0.3 e at most, in perchlorates, where our DFT code's match a calculation with all the electrons."}, "notes": ["Sites are numbered by element in the order of the structure's list, and are given only where an element's atoms differ by 0.05 e or more.", "A Bader charge is not an oxidation state: in a salt it's usually smaller, and in an alloy it also counts how the atoms share the space.", "Our own script averages the atoms' charges, and gives any maximum of the density on a bond between two like atoms of a non-metal or metalloid to those atoms.", "The remaining notes are on the crystal's structure and ground state.", "r²SCAN makes azides too stable beside N₂. So an azide can seem stable though the real one would release energy by giving off N₂.", "r²SCAN binds monovalent Cu in oxides too weakly against divalent Cu and the metal, by about 0.1 eV for each Cu atom in our test against measurement. So it makes Cu₂O unstable against CuO and Cu, though the real one is stable.", "Without a U, the gap in r²SCAN+rVV10 of a compound with moments on an open d shell can be several times too narrow.", "r²SCAN+rVV10 can choose the wrong magnetic order, or give one to a crystal that really has none."], "structure": {"cell": {"a": 6.484, "b": 10.05, "c": 10.422, "alpha": 88.07, "beta": 82.42, "gamma": 75.69}, "sites": [["Cu", "2i", 0.2097, 0.0113, 0.1434], ["C", "2i", 0.1053, 0.5159, 0.8164], ["C", "2i", 0.2015, 0.271, 0.8183], ["C", "2i", 0.2098, 0.8527, 0.3929], ["C", "2i", 0.2251, 0.1482, 0.8952], ["C", "2i", 0.236, 0.7343, 0.4672], ["C", "2i", 0.2371, 0.2647, 0.6848], ["C", "2i", 0.2812, 0.0215, 0.8259], ["C", "2i", 0.2929, 0.6082, 0.4047], ["C", "2i", 0.2956, 0.7276, 0.2028], ["C", "2i", 0.295, 0.1384, 0.6196], ["C", "2i", 0.3059, 0.8919, 0.8894], ["C", "2i", 0.3153, 0.0189, 0.689], ["C", "2i", 0.3234, 0.6049, 0.2707], ["C", "2i", 0.3255, 0.7308, 0.0583], ["O", "2i", 0.1412, 0.3898, 0.8875], ["O", "2i", 0.1927, 0.1594, 0.0204], ["N", "2i", 0.1194, 0.1432, 0.285], ["N", "2i", 0.2243, 0.2218, 0.301], ["N", "2i", 0.2391, 0.8494, 0.2632], ["N", "2i", 0.2859, 0.8719, 0.0128], ["N", "2i", 0.3218, 0.299, 0.3229], ["H", "2i", -0.0036, 0.5165, 0.7449], ["H", "2i", 0.0306, 0.5965, 0.887], ["H", "2i", 0.164, 0.9543, 0.4354], ["H", "2i", 0.2079, 0.7428, 0.5716], ["H", "2i", 0.2205, 0.3582, 0.6284], ["H", "2i", 0.2146, 0.6785, 0.0223], ["H", "2i", 0.257, 0.5326, 0.7675], ["H", "2i", 0.3127, 0.5124, 0.4582], ["H", "2i", 0.3232, 0.1374, 0.515], ["H", "2i", 0.3484, 0.8023, 0.8256], ["H", "2i", 0.3589, 0.9199, 0.6413], ["H", "2i", 0.3648, 0.5081, 0.2195], ["H", "2i", 0.4901, 0.6751, 0.0223]], "relaxed_in": "r²SCAN+rVV10", "starting_structure": "a measured one from the Crystallography Open Database"}, "values": {"mean_charges_e": {"Cu": 1.1, "C": 0.26, "O": -1.17, "N": -0.66, "H": 0.07}, "charges_of_unlike_sites_e": {"C1": 0.43, "C2": 0.49, "C3": 0.52, "C4": 0.76, "C5": 0.0, "C6": -0.02, "C7": -0.04, "C8": -0.03, "C9": 0.53, "C10": -0.01, "C11": 0.66, "C12": -0.04, "C13": -0.01, "C14": 0.34, "N1": -0.33, "N2": -0.23, "N3": -1.32, "N4": -1.27, "N5": -0.14, "H1": 0.05, "H2": 0.09, "H3": 0.11, "H4": 0.1, "H5": 0.05, "H6": 0.08, "H7": 0.02, "H8": 0.08, "H9": 0.06, "H10": 0.09, "H11": 0.06, "H12": 0.09, "H13": 0.08}, "mean_basin_volumes_Å3": {"Cu": 11.7, "C": 9.3, "O": 14.2, "N": 13.6, "H": 6.3}}, "ground_state": {"method": "r²SCAN+rVV10", "program": "our DFT code", "energy_above_hull_meV_per_atom": 284, "magnetic_order": "antiferromagnetic"}, "notes_on_the_results": {"notes": ["The remaining notes are on the crystal's structure and ground state.", "Its volume ends 7% smaller than in the measured structure from which it began. The calculation leaves out thermal and zero-point expansion."]}, "run_times": {"this_property": ["Our DFT code, r²SCAN+rVV10 single point with Bader charges (70 atoms, 60 k-points, spin-polarised): 3.2 min on 16 vCPUs (AMD EPYC)."]}}